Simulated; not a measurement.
{"material": "monolayer InSe on Mo(110)", "family": "contacts to monolayer semiconductors", "design": {"channel": "InSe", "contact": "Mo", "face": null}, "system": "monolayer InSe on Mo(110)", "channel": "InSe", "contact": "Mo", "contact_structure": "bcc", "contact_face": "(110)", "method": "One unstrained sheet on a slab of the contact, relaxed in r²SCAN+rVV10 by our DFT code, with 0.1 eV of Gaussian smearing, from a structure that the learned potential PET-MAD had chosen and relaxed. The free sheet's HSE06 band edges, with spin–orbit shifts from r²SCAN in VASP, are placed by the electrostatic potential at the sheet's innermost atoms. The values are the cells' weighted mean.", "check_against_measurements": {"summary": "Against published spectra of 18 monolayers on clean conductors (such as those of Bruix et al.), hole barriers were 0.20 eV off (root mean square, and 0.64 at worst), and the change from one channel to another 0.13 eV off, while three monolayer transistors' electron barriers (Xing et al. and Liu et al.) were 0.16 to 0.63 eV under the calculated ones. The change from one contact to another is much less sure: in those spectra it was 0.23 eV off, no better than predicting no change (0.20), and in devices, mostly of thicker flakes that were calculated as one sheet, it was 0.34 eV off against 0.42, a gain that rests on one laboratory's series, with only 5 of 14 large calculated changes measured at half their size or more. One more measured contact gave no result, as its relaxation didn't settle. A later comparison, with one spectrum each of MoSSe, WSSe, PtTe₂, phosphorene, arsenene and PbI₂ (such as that of Sakano et al.), was worse: their hole barriers were 0.38 eV off (0.73 for phosphorene), and a change of channel 0.41 eV, against 0.73 for predicting none. Beyond those, only the dichalcogenides of Mo and W, PtSe₂, InSe and GaSe were compared. The other properties, the metallic compounds and most of the other contacts weren't.", "properties": {"electron barrier": {"bar": "missed, with an error of 0.23 eV in a change of contact in spectra, against 0.20 for predicting no change, though it met the bar in devices and, over all the spectra, for a change of channel", "least_change_taken_as_resolved": "0.45 eV"}, "hole barrier": {"bar": "missed, with an error of 0.23 eV in a change of contact in spectra, against 0.20 for predicting no change, though it met the bar in devices and, over all the spectra, for a change of channel", "least_change_taken_as_resolved": "0.45 eV"}}, "failed": {"a barrier's change between two contacts, against spectra": "an error in a change of 0.23 eV, against a bar of 0.40 and 0.20 for predicting no change, though it beat that against devices"}}, "limits": "This is an ideal, clean and static contact to an undoped sheet, unlike a metal that is evaporated straight onto one. The free sheet's edges are moved rigidly, which leaves out the contact's screening of the gap and the mixing of their states. Barriers read from transistors can be far lower. Only pure Fe, Co and Ni have spin, and no charge density wave is looked for, though a contact's free top layer can relax into one. The sheet can shift one thin slab's work function by up to about 0.3 eV.", "caution": "Some of these results are doubtful; see the notes after them.", "definitions": "The electron barrier is the sheet's conduction edge less the Fermi level, and the hole barrier the Fermi level less its valence edge. The spacing is between the two facing planes of atoms. The work of separation parts the two without letting either relax.", "free_sheet": {"structure": "GaSe type", "lattice_A": [4.007, 4.007], "ionisation_energy_eV": 6.473, "electron_affinity_eV": 4.061}, "values": {"electron_barrier_eV": 0.947, "hole_barrier_eV": 1.465, "work_function_of_slab_underside_eV": 4.703, "vacuum_level_change_on_adding_sheet_eV": 0.583, "rigid_work_of_separation_J_per_m2": 4.393, "spacing_between_outer_planes_A": 1.96}, "cells": [{"contact_thickness": "4 planes", "contact_strains": [0.025, -0.0293], "area_A2": 55.62, "weight": 0.5, "values": {"electron_barrier_eV": 1.064, "hole_barrier_eV": 1.348, "work_function_of_slab_underside_eV": 4.694, "vacuum_level_change_on_adding_sheet_eV": 0.682, "rigid_work_of_separation_J_per_m2": 4.535, "spacing_between_outer_planes_A": 1.947}, "largest_force_eV_per_A": 0.026, "structure_from_learned_potential": {"cell_A": [[0.0, 6.941, 0.0], [-8.014, 0.0, 0.0], [0.0, 0.0, 28.539]], "symbols": ["In", "In", "Se", "Se", "In", "In", "Se", "Se", "In", "In", "Se", "Se", "In", "In", "Se", "Se", "Mo", "Mo", "Mo", "Mo", "Mo", "Mo", "Mo", "Mo", "Mo", "Mo", "Mo", "Mo", "Mo", "Mo", "Mo", "Mo", "Mo", "Mo", "Mo", "Mo", "Mo", "Mo", "Mo", "Mo", "Mo", "Mo", "Mo", "Mo", "Mo", "Mo", "Mo", "Mo"], "positions_A": [[-10.82, 5.633, 20.064], [-11.487, 5.394, 17.243], [-10.707, 7.817, 21.539], [-11.632, 7.854, 15.551], [-12.633, 8.939, 20.133], [-14.604, 9.202, 17.851], [-12.887, 11.345, 21.173], [-13.556, 10.718, 15.52], [-6.713, 5.285, 19.369], [-6.367, 6.593, 16.325], [-6.792, 7.592, 20.864], [-8.539, 9.102, 15.436], [-8.901, 8.926, 19.896], [-10.873, 9.497, 17.76], [-8.695, 11.325, 20.991], [-9.167, 12.524, 15.642], [0.008, 0.046, 13.784], [-0.99, 4.231, 13.559], [-2.113, 1.766, 13.552], [-2.949, 6.047, 13.703], [-3.991, 3.509, 13.559], [-5.065, 0.832, 13.533], [-6.024, 5.312, 13.559], [-6.912, 2.6, 13.588], [-6.512, 0.434, 11.393], [-7.513, 4.772, 11.393], [-0.501, 2.169, 11.393], [-1.503, 6.507, 11.393], [-2.504, 3.904, 11.393], [-3.506, 1.301, 11.393], [-4.508, 5.639, 11.393], [-5.51, 3.036, 11.393], [-5.009, 0.868, 9.138], [-6.011, 5.205, 9.138], [-7.012, 2.603, 9.138], [0.0, 0.0, 9.138], [-1.002, 4.338, 9.138], [-2.004, 1.735, 9.138], [-3.005, 6.073, 9.138], [-4.007, 3.47, 9.138], [-3.506, 1.301, 7.0], [-4.508, 5.639, 7.0], [-5.51, 3.036, 7.0], [-6.512, 0.434, 7.0], [-7.513, 4.772, 7.0], [-0.501, 2.169, 7.0], [-1.503, 6.507, 7.0], [-2.504, 3.904, 7.0]]}, "structure_after_dft": {"cell_A": [[0.0, 6.941, 0.0], [-8.014, 0.0, 0.0], [0.0, 0.0, 28.539]], "symbols": ["In", "In", "Se", "Se", "In", "In", "Se", "Se", "In", "In", "Se", "Se", "In", "In", "Se", "Se", "Mo", "Mo", "Mo", "Mo", "Mo", "Mo", "Mo", "Mo", "Mo", "Mo", "Mo", "Mo", "Mo", "Mo", "Mo", "Mo", "Mo", "Mo", "Mo", "Mo", "Mo", "Mo", "Mo", "Mo", "Mo", "Mo", "Mo", "Mo", "Mo", "Mo", "Mo", "Mo"], "positions_A": [[-10.637, 4.999, 20.311], [-11.681, 5.578, 17.598], [-10.598, 7.264, 21.641], [-11.597, 8.327, 15.421], [-12.422, 8.362, 20.082], [-14.372, 9.126, 17.895], [-12.686, 10.669, 21.435], [-13.687, 10.784, 15.495], [-6.63, 4.496, 19.791], [-6.11, 6.767, 16.116], [-6.693, 7.053, 20.638], [-8.499, 9.058, 15.454], [-8.902, 8.414, 19.881], [-10.721, 9.594, 17.873], [-8.61, 10.644, 21.376], [-9.35, 12.565, 15.632], [-0.025, 0.025, 13.731], [-1.021, 4.252, 13.547], [-2.017, 1.787, 13.483], [-2.956, 6.057, 13.612], [-4.038, 3.456, 13.566], [-5.022, 0.819, 13.436], [-6.045, 5.301, 13.492], [-6.946, 2.604, 13.564], [-6.512, 0.434, 11.335], [-7.513, 4.772, 11.335], [-0.501, 2.169, 11.335], [-1.503, 6.507, 11.335], [-2.504, 3.904, 11.335], [-3.506, 1.301, 11.335], [-4.508, 5.639, 11.335], [-5.51, 3.036, 11.335], [-5.009, 0.868, 9.103], [-6.011, 5.205, 9.103], [-7.012, 2.603, 9.103], [0.0, 0.0, 9.103], [-1.002, 4.338, 9.103], [-2.004, 1.735, 9.103], [-3.005, 6.073, 9.103], [-4.007, 3.47, 9.103], [-3.506, 1.301, 6.969], [-4.508, 5.639, 6.969], [-5.51, 3.036, 6.969], [-6.512, 0.434, 6.969], [-7.513, 4.772, 6.969], [-0.501, 2.169, 6.969], [-1.503, 6.507, 6.969], [-2.504, 3.904, 6.969]]}}, {"contact_thickness": "5 planes", "contact_strains": [0.025, -0.0293], "area_A2": 55.62, "weight": 0.5, "values": {"electron_barrier_eV": 0.829, "hole_barrier_eV": 1.583, "work_function_of_slab_underside_eV": 4.713, "vacuum_level_change_on_adding_sheet_eV": 0.484, "rigid_work_of_separation_J_per_m2": 4.251, "spacing_between_outer_planes_A": 1.974}, "largest_force_eV_per_A": 0.026, "structure_from_learned_potential": {"cell_A": [[0.0, 6.941, 0.0], [-8.014, 0.0, 0.0], [0.0, 0.0, 30.784]], "symbols": ["In", "In", "Se", "Se", "In", "In", "Se", "Se", "In", "In", "Se", "Se", "In", "In", "Se", "Se", "Mo", "Mo", "Mo", "Mo", "Mo", "Mo", "Mo", "Mo", "Mo", "Mo", "Mo", "Mo", "Mo", "Mo", "Mo", "Mo", "Mo", "Mo", "Mo", "Mo", "Mo", "Mo", "Mo", "Mo", "Mo", "Mo", "Mo", "Mo", "Mo", "Mo", "Mo", "Mo", "Mo", "Mo", "Mo", "Mo", "Mo", "Mo", "Mo", "Mo"], "positions_A": [[-8.744, 4.025, 22.31], [-9.463, 3.716, 19.522], [-8.637, 6.21, 23.784], [-9.619, 6.136, 17.782], [-10.603, 7.315, 22.436], [-12.526, 7.424, 20.104], [-10.822, 9.737, 23.422], [-11.567, 8.968, 17.756], [-4.653, 3.647, 21.613], [-4.352, 4.843, 18.562], [-4.762, 5.957, 23.113], [-6.533, 7.356, 17.682], [-6.857, 7.312, 22.093], [-8.921, 7.8, 19.998], [-6.63, 9.69, 23.228], [-7.167, 10.786, 17.885], [-0.102, 0.034, 15.792], [-0.945, 4.31, 15.943], [-1.987, 1.777, 15.804], [-3.062, 6.037, 15.773], [-4.019, 3.582, 15.805], [-4.912, 0.864, 15.833], [-6.002, 5.25, 16.03], [-7.002, 2.494, 15.802], [-6.512, 0.434, 13.63], [-7.513, 4.772, 13.63], [-0.501, 2.169, 13.63], [-1.503, 6.507, 13.63], [-2.504, 3.904, 13.63], [-3.506, 1.301, 13.63], [-4.508, 5.639, 13.63], [-5.51, 3.036, 13.63], [-5.009, 0.868, 11.387], [-6.011, 5.205, 11.387], [-7.012, 2.603, 11.387], [0.0, 0.0, 11.387], [-1.002, 4.338, 11.387], [-2.004, 1.735, 11.387], [-3.005, 6.073, 11.387], [-4.007, 3.47, 11.387], [-3.506, 1.301, 9.137], [-4.508, 5.639, 9.137], [-5.51, 3.036, 9.137], [-6.512, 0.434, 9.137], [-7.513, 4.772, 9.137], [-0.501, 2.169, 9.137], [-1.503, 6.507, 9.137], [-2.504, 3.904, 9.137], [-2.004, 1.735, 7.0], [-3.005, 6.073, 7.0], [-4.007, 3.47, 7.0], [-5.009, 0.868, 7.0], [-6.011, 5.205, 7.0], [-7.012, 2.603, 7.0], [0.0, 0.0, 7.0], [-1.002, 4.338, 7.0]]}, "structure_after_dft": {"cell_A": [[0.0, 6.941, 0.0], [-8.014, 0.0, 0.0], [0.0, 0.0, 30.784]], "symbols": ["In", "In", "Se", "Se", "In", "In", "Se", "Se", "In", "In", "Se", "Se", "In", "In", "Se", "Se", "Mo", "Mo", "Mo", "Mo", "Mo", "Mo", "Mo", "Mo", "Mo", "Mo", "Mo", "Mo", "Mo", "Mo", "Mo", "Mo", "Mo", "Mo", "Mo", "Mo", "Mo", "Mo", "Mo", "Mo", "Mo", "Mo", "Mo", "Mo", "Mo", "Mo", "Mo", "Mo", "Mo", "Mo", "Mo", "Mo", "Mo", "Mo", "Mo", "Mo"], "positions_A": [[-8.382, 2.274, 22.271], [-9.691, 3.718, 19.62], [-8.302, 4.624, 23.458], [-9.621, 6.618, 17.685], [-10.202, 5.924, 22.116], [-12.25, 7.152, 20.155], [-10.326, 8.1, 23.71], [-11.676, 9.104, 17.819], [-4.347, 2.112, 22.319], [-4.266, 5.07, 18.217], [-4.293, 4.61, 23.125], [-6.499, 7.356, 17.718], [-6.386, 5.902, 22.123], [-8.202, 7.129, 20.148], [-6.397, 8.108, 23.682], [-7.314, 10.838, 17.882], [-0.014, 0.059, 15.748], [-0.953, 4.315, 15.87], [-2.03, 1.735, 15.851], [-3.004, 6.032, 15.672], [-4.042, 3.55, 15.727], [-4.928, 0.881, 15.818], [-6.041, 5.225, 15.937], [-7.027, 2.52, 15.792], [-6.512, 0.434, 13.591], [-7.513, 4.772, 13.591], [-0.501, 2.169, 13.591], [-1.503, 6.507, 13.591], [-2.504, 3.904, 13.591], [-3.506, 1.301, 13.591], [-4.508, 5.639, 13.591], [-5.51, 3.036, 13.591], [-5.009, 0.868, 11.365], [-6.011, 5.205, 11.365], [-7.012, 2.603, 11.365], [0.0, 0.0, 11.365], [-1.002, 4.338, 11.365], [-2.004, 1.735, 11.365], [-3.005, 6.073, 11.365], [-4.007, 3.47, 11.365], [-3.506, 1.301, 9.125], [-4.508, 5.639, 9.125], [-5.51, 3.036, 9.125], [-6.512, 0.434, 9.125], [-7.513, 4.772, 9.125], [-0.501, 2.169, 9.125], [-1.503, 6.507, 9.125], [-2.504, 3.904, 9.125], [-2.004, 1.735, 6.998], [-3.005, 6.073, 6.998], [-4.007, 3.47, 6.998], [-5.009, 0.868, 6.998], [-6.011, 5.205, 6.998], [-7.012, 2.603, 6.998], [0.0, 0.0, 6.998], [-1.002, 4.338, 6.998]]}}], "notes_on_the_results": {"notes": ["a bond in the sheet has changed by over 10%, so the barriers only say where the free sheet's edges would lie"]}, "run_times": ["starting structure from the learned potential PET-MAD, 2 runs (48 to 56 atoms): 75 to 103 s each on 16 vCPUs (AMD EPYC).", "r²SCAN+rVV10 relaxation in our DFT code, 3 runs (48 to 56 atoms): 247 to 977 s each on 16 vCPUs (AMD EPYC).", "r²SCAN+rVV10 single point in our DFT code, 2 runs (48 to 56 atoms): 133 to 145 s each on 16 vCPUs (AMD EPYC).", "r²SCAN+rVV10 single points on the whole and its two parts in our DFT code, 2 runs (48 to 56 atoms): 89 to 111 s each on 16 vCPUs (AMD EPYC)."]}